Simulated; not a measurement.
{"formula": "Y10NiAl3", "space_group": "P6_3/mmc", "property": "vacancy", "of": {"defect": "Y vacancy", "site": ["Y", "2a", 0, 0, 0], "charge": 0}, "method": {"name": "r²SCAN supercell, relaxed in a fixed cell", "program": "dft", "known_error": "In 25 pure metals the vacancy's energy was 0.3 eV from the measured one on average and up to 1.1 eV off; no alloy or metallic compound was checked, and of magnetic compounds only two oxides, whose O vacancies were 0.3 and 0.9 eV too high."}, "notes": ["It is in a ferromagnetic supercell of 56 atoms that repeats every 9.7 Å.", "An element's sites are numbered in the order in which the structure lists them."], "caution": "Some of these results are doubtful; see the notes after them.", "values": {"formation_energy_with_its_atom_put_in_its_element_eV": 1.4, "the_same_with_no_atom_moved_eV": 1.65, "element_as": "hcp Y (space group P6_3/mmc, ferromagnetic in r²SCAN, unlike the real metal; the moments lower that metal by about 40 meV per Y atom)", "change_of_net_moment_muB": -2.6}, "structure": {"cell": {"a": 9.696, "c": 9.453}, "sites": [["Y", "2a", 0, 0, 0], ["Y", "6h", 0.5438, 0.0876, 0.25], ["Y", "12k", 0.2076, 0.4152, 0.0641], ["Ni", "2c", "1/3", "2/3", 0.25], ["Al", "6h", 0.883, 0.766, 0.25]], "relaxed_in": "r²SCAN", "starting_structure": "a calculated one from the Materials Cloud three-dimensional crystals database, as copied in the data set Massive Atomic Diversity"}, "ground_state": {"method": "r²SCAN", "program": "dft", "energy_above_hull_meV_per_atom": 4, "magnetic_order": "ferromagnetic", "kind_of_order_is_decided_in_this_method": false}, "notes_on_the_results": {"notes": ["Of the sites that DFT relaxed, the cheapest is Y1.", "Relaxing moves the nearest atoms: 6 Al by 0.11 Å inwards; 6 Y by 0.06 Å inwards.", "A learned potential (PET-OMat) gave DFT its first guesses, and found no other low minimum by pushing the atoms around this vacancy. Also relaxed: Y2, 0.62 eV higher (its largest move is Al's 0.21 Å and its shortest new contact is Al–Al at 2.99 Å); Y3, 1.01 eV higher (its largest move is Y's 0.40 Å). That comparison is only on the relaxation's coarser k-points.", "The crystal lies above a mixture that has elemental Y, so Y's chemical potential in it may be above the element's, which would raise the energy by as much.", "The remaining notes are on the crystal's structure and ground state.", "The magnetic order is undecided, since the lowest states are too close to rank with confidence. DFT often gives a metal weak moments that the real one lacks, so this one's may not be real."]}, "run_times": {"this_property": ["The learned potential PET-OMat, relaxations of a supercell with a vacancy (55 atoms, 3 defect positions): 23 s on 16 vCPUs (Intel Xeon).", "r²SCAN relaxation in a fixed cell, 5 runs (18 k-points, spin-polarised): from 1.9 min (56 atoms, 4 steps) to 7.6 min (55 atoms, 6 steps) on 16 vCPUs (Intel Xeon), summing to 22 min.", "r²SCAN single point, 6 runs (spin-polarised): from 33 s (28 atoms, 36 k-points) to 4.1 min (55 atoms, 18 k-points) on 16 vCPUs (Intel Xeon), summing to 13 min.", "Together these used 9.5 vCPU-hours.", "Its runs, timed or not, include those on the perfect crystal, but not any shared ones behind its element's energy."]}}